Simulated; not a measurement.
{"formula": "CdAlSbSe", "space_group": "R3m", "property": "phonon spectrum", "method": {"name": "harmonic phonons by finite displacements in r²SCAN+rVV10", "program": "The DFT code for the forces and phonopy 4.13 for the dynamical matrices, with our own scripts for the force constants, their interpolation and the sums", "known_error": "In our tests of r²SCAN on insulators without moments, the highest optical frequency at Γ, without any longitudinal shift, was typically 1.3% from the measured one (91 crystals) and the entropy at 298 K 1.2% (62), with nine in ten within about 6 and 4%, but one soft polar mode was 30% too low. Those tests had phonopy's usual interpolation, and not this one, which hasn't been tested against measurement. It's least sure for the softest sound waves, which it can make too stiff or too soft, and so for the displacements, above all in layers, chains or molecules."}, "notes": ["The force constants are from frozen waves at 4 distinct wavevectors, on a superlattice that is at least 8 Å across.", "The LO–TO splitting is from Born charges and ε∞ found by perturbation theory with r²SCAN.", "The optical frequencies at Γ are without the shift of the longitudinal modes.", "On a superlattice under 10 Å across the displacements may be off by 5% or more, since it has few of the long waves on which they rest.", "The sums over the modes are given whether or not the crystal survives to each temperature, and leave out anharmonicity and thermal expansion.", "An instability between the calculated wavevectors could be missed, as could a weak one to a uniform strain.", "The Debye temperature is that of a Debye spectrum with the same mean frequency, and can lie far from the usual one, which rests on the sound waves.", "Wavevectors q are in the reciprocal axes of the conventional cell.", "The values leave out spin–orbit coupling.", "The remaining notes are on the crystal's structure and ground state.", "Without spin–orbit coupling, a narrow gap in r²SCAN+rVV10 of a compound of Sb, Te, Hg or Tl can be too wide as well as too narrow.", "With spin–orbit coupling a gap in r²SCAN+rVV10 is usually too narrow, so it needn't be nearer the real one than the gap without."], "values": {"has_imaginary_modes": false, "highest_frequency_cm-1": 365, "optical_frequencies_at_gamma_cm-1": [43, 43, 149, 156, 156, 174, 323, 323, 344], "highest_longitudinal_frequency_at_gamma_cm-1": 365, "frequencies_at_zone_boundary_cm-1": {"q = (0, 0, 3/2)": [30, 30, 42, 42, 89, 116, 155, 155, 190, 322, 322, 365], "q = (0, 1/2, 1)": [37, 42, 59, 60, 136, 162, 163, 166, 175, 311, 323, 346], "q = (1/2, 0, 1/2)": [43, 63, 64, 84, 126, 142, 162, 168, 184, 308, 315, 342]}, "dispersion_cm-1": {"(ζ, 0, 0)": {"ζ = 0": [0, 0, 0, 43, 43, 149, 156, 169, 174, 323, 340, 344], "ζ = 3/8*": [39, 52, 60, 79, 120, 150, 162, 162, 182, 311, 321, 342], "ζ = 3/4*": [39, 41, 55, 77, 100, 133, 159, 166, 181, 316, 327, 347], "ζ = 9/8*": [27, 41, 47, 56, 75, 131, 157, 160, 184, 320, 328, 356], "ζ = 3/2": [37, 42, 59, 60, 136, 162, 163, 166, 175, 311, 323, 346]}, "(ζ, ζ, 0)": {"ζ = 0": [0, 0, 0, 43, 43, 149, 156, 169, 174, 323, 340, 344], "ζ = 1/6*": [33, 53, 65, 73, 100, 152, 157, 162, 180, 315, 332, 336], "ζ = 1/4*": [42, 63, 76, 90, 120, 147, 162, 167, 180, 312, 326, 331], "ζ = 1/3*": [46, 60, 73, 102, 128, 146, 165, 170, 177, 313, 326, 327], "ζ = 1/2": [37, 42, 59, 60, 136, 162, 163, 166, 175, 311, 323, 346]}, "(0, 0, ζ)": {"ζ = 0": [0, 0, 0, 43, 43, 156, 156, 161, 175, 323, 323, 365], "ζ = 3/8*": [11, 11, 27, 43, 43, 154, 156, 156, 179, 323, 323, 365], "ζ = 3/4*": [20, 20, 43, 43, 53, 141, 156, 156, 185, 323, 323, 365], "ζ = 9/8*": [27, 27, 43, 43, 76, 126, 155, 155, 188, 322, 322, 365], "ζ = 3/2": [30, 30, 42, 42, 89, 116, 155, 155, 190, 322, 322, 365]}}, "density_of_states": {"bin_width_cm-1": 20, "percent_of_modes": [0, 6, 14, 12, 4, 3, 5, 10, 19, 3, 0, 0, 0, 0, 0, 8, 12, 4, 0]}, "mean_frequency_cm-1": 164, "mean_frequency_by_element_cm-1": {"Cd": 96, "Al": 293, "Sb": 122, "Se": 145}, "debye_temperature_of_the_mean_frequency_K": 315, "widest_gap_cm-1": 118, "branch_groups": [{"branches": 9, "range_cm-1": [0, 190], "kinetic_energy_percent": {"Cd": 33, "Se": 32, "Sb": 30}}, {"branches": 3, "range_cm-1": [308, 365], "kinetic_energy_percent": {"Al": 86}}], "zero_point_energy_meV_per_atom": 30.5, "vibrational_free_energy_meV_per_atom": {"50 K": 29, "100 K": 24, "200 K": 0, "298 K": -34, "600 K": -180, "1000 K": -434}, "vibrational_entropy_J_per_K_mol_atoms": {"50 K": 6.5, "100 K": 15.4, "200 K": 28.6, "298 K": 37.6, "600 K": 54.4, "1000 K": 67.0}, "isochoric_heat_capacity_J_per_K_mol_atoms": {"50 K": 9.4, "100 K": 16.2, "200 K": 21.6, "298 K": 23.3, "600 K": 24.5, "1000 K": 24.8}, "isochoric_specific_heat_at_298_K_J_per_g_K": 0.274, "mean_on_site_force_constant_N_per_m": {"Cd": 81, "Al": 148, "Sb": 149, "Se": 117}, "rms_displacement_along_one_axis_at_298_K_Å": {"Cd": 0.138, "Al": 0.115, "Sb": 0.111, "Se": 0.118}, "rms_displacement_along_one_axis_at_0_K_Å": {"Cd": 0.047, "Al": 0.054, "Sb": 0.041, "Se": 0.045}, "rms_displacement_by_axis_at_298_K_Å": {"Cd": {"c": 0.128, "perpendicular to c": 0.143}, "Al": {"c": 0.118, "perpendicular to c": 0.113}, "Sb": {"c": 0.115, "perpendicular to c": 0.109}, "Se": {"c": 0.11, "perpendicular to c": 0.122}}}, "structure": {"cell": {"a": 4.331, "c": 21.153}, "sites": [["Cd", "3a", 0, 0, 0], ["Al", "3a", 0, 0, 0.4951], ["Sb", "3a", 0, 0, 0.8693], ["Se", "3a", 0, 0, 0.3805]], "relaxed_in": "r²SCAN+rVV10", "starting_structure": "a calculated one, made by putting other elements into a structure from the Materials Project or the Crystallography Open Database and relaxing it with the learned potential PET-OMat"}, "ground_state": {"method": "r²SCAN+rVV10", "program": "dft", "energy_above_hull_meV_per_atom": 0, "magnetic_order": "none"}, "notes_on_the_results": {"notes": ["For the interpolation, each force constant, apart from the dipoles' part, which is summed by Ewald's method, is shared among its pair's periodic images, with weights that fall as the seventh power of their distance, and the shares are then adjusted to meet Born and Huang's conditions of rotational invariance and zero stress. That leaves the modes at the superlattice's own wavevectors as they were calculated.", "The zone's boundary is listed only where a wave doubles the cell. The softest mode there has 48% of its kinetic energy on Cd, 26% on Se and 21% on Sb, and moves the atoms mostly perpendicular to c. Cd moves furthest.", "The dispersion's lines are in the reciprocal axes of the conventional cell, and run from Γ up to the wave that doubles the primitive cell. A point with * is interpolated, which is least sure for the lowest branches, and can make a real mode imaginary, or an imaginary one real. At ζ = 0 the longitudinal modes have their shift for that direction. On a superlattice under 10 Å across, a low mode with * can be off by half or more, as one was in our test of HfVGe."]}, "run_times": {"this_property": ["r²SCAN+rVV10 single point (4 atoms, 512 k-points): 12 s on 4 vCPUs (AMD EPYC).", "r²SCAN+rVV10 single point, 28 runs: from 8 s (4 atoms, 512 k-points) to 21 s (8 atoms, 256 k-points) on 16 vCPUs (AMD EPYC), summing to 7.0 min.", "r²SCAN DFPT permittivity and Born charges with their ground state (4 atoms, 196 k-points, 784-point k-mesh for the density and further k-points of its own for the field's response): 2.1 min on 4 vCPUs (AMD EPYC).", "phonopy, phonon spectrum and thermal properties from given force constants (4 atoms): 2 s on 4 vCPUs (AMD EPYC).", "phonopy, phonon spectrum and thermal properties from given force constants (4 atoms): 3 s on 1 vCPU (Intel Xeon).", "phonopy, phonon density of states from given force constants (4 atoms): 1 s on 1 vCPU (Intel Xeon).", "phonopy, phonon dispersion from given force constants (4 atoms): 1 s on 1 vCPU (Intel Xeon).", "Together these used 2.0 vCPU-hours."]}}